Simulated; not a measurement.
{"formula": "MgSeO3·2H2O", "space_group": "P2_1/c", "property": "surface energy and band edges", "of": {"face": "(0 1 0)", "termination": "H (out of OH), with H at 0.53 Å, O (out of MgSeOH) at 0.64 Å, O at 0.90 Å, O at 2.01 Å, MgSeH (out of MgSeOH) at 2.49 Å, O at 2.95 Å, O (out of OH) at 3.21 Å and H at 3.62 Å beneath it as cut"}, "method": {"name": "r²SCAN on a slab, with HSE06 for the band edges that are marked so", "program": "dft", "known_error": "In our tests on ten faces, ionisation energies were on average 0.4 eV off in HSE06 and 0.8 in r²SCAN, and up to 1.1 and 1.7 too low (MgO), and seven faces' affinities 0.3 and 0.4 eV off on average, and up to 0.9 and 1.2; the surface energy is untested."}, "notes": ["The band edges are the crystal's own, and leave out the face's states in the gap.", "The cut isn't flat, but goes round some atoms.", "The cut breaks 4.1 Mg–O (2.13 Å) bonds per nm², besides 12.3 H···O (1.73 to 1.96 Å) hydrogen bonds, for the two new faces together.", "The slab is bare and stoichiometric. A learned potential (PET-OMat) chose its cut and starting positions, from which r²SCAN relaxed it, with its middle held. A reconstruction may have been missed.", "The remaining notes are on the crystal's structure and ground state.", "The gap in r²SCAN is typically 20 to 30% too narrow, by our tests."], "caution": "Some of these results are doubtful; see the notes after them.", "structure": {"cell": {"a": 6.476, "b": 8.741, "c": 9.217, "beta": 125.24}, "sites": [["Mg", "4e", 0.1669, 0.1384, 0.0166], ["H", "4e", 0.0764, 0.1291, 0.6416], ["H", "4e", 0.298, 0.0688, 0.6294], ["H", "4e", 0.3137, -0.017, 0.2998], ["H", "4e", 0.435, 0.147, 0.3742], ["Se", "4e", 0.2336, 0.6538, 0.337], ["O", "4e", 0.0908, 0.6715, 0.7632], ["O", "4e", 0.136, 0.5942, 0.4652], ["O", "4e", 0.1607, 0.1422, 0.5818], ["O", "4e", 0.4116, 0.0645, 0.292], ["O", "4e", 0.4622, 0.2014, 0.0044]], "relaxed_in": "r²SCAN", "starting_structure": "a measured one from the Crystallography Open Database", "slab": {"atoms": 132, "thickness_A": 26.2, "surface_cell": {"a": 6.48, "b": 7.62, "gamma": 81.3}}}, "values": {"surface_energy_J_per_m2": 0.49, "ionisation_energy_eV": 7.31, "electron_affinity_eV": 1.96, "ionisation_energy_hse06_eV": 7.98, "electron_affinity_hse06_eV": 1.6, "gap_at_face_eV": 4.54, "filled_surface_states_above_valence_top_eV": 0.8, "tensile_surface_stress_averaged_over_directions_N_per_m": 0.1, "outer_atoms_move_out_from_slab_middle_A": {"H": 0.0}}, "ground_state": {"method": "r²SCAN", "program": "dft", "energy_above_hull_meV_per_atom": 0, "magnetic_order": "none"}, "notes_on_the_results": {"notes": ["Relaxing moves H atoms by up to 1.7 Å, so the values are of a face that has rearranged, and may no longer end as it was cut.", "Hydrogen atoms well under the face turn as it relaxes, so a thicker slab may have a lower surface energy, and a thinner slab gives 0.55 J/m²."]}, "run_times": {"this_property": ["The learned potential PET-OMat, first guess at the structure, which DFT may not use (44 atoms): 10 s on 4 vCPUs (Intel Xeon).", "The learned potential PET-OMat, screening and relaxations of candidate slabs, 4 runs: from 3.0 min (at most 128 atoms, 1 face) to 14 min (at most 200 atoms, 6 faces) on 16 vCPUs, summing to 30 min.", "r²SCAN relaxation in a fixed cell (88 atoms, 6 k-points, cell with vacuum, 7 steps): 45 s on 16 vCPUs (Intel Xeon).", "r²SCAN single point, 2 runs: 10 s (44 atoms, 48 k-points) and 27 s (88 atoms, 12 k-points, cell with vacuum) on 16 vCPUs.", "r²SCAN single point (44 atoms, 40 k-points): 47 s on 4 vCPUs (Intel Xeon Platinum 8488C).", "r²SCAN relaxation in a fixed cell, 5 runs (cell with vacuum): from 36 s (88 atoms, 9 k-points, 7 steps) to 2.4 min (132 atoms, 9 k-points, 16 steps) on 16 vCPUs (AMD EPYC), summing to 5.7 min.", "r²SCAN single point, 9 runs: from 8 s (44 atoms, 36 k-points) to 52 s (132 atoms, 12 k-points, cell with vacuum) on 16 vCPUs (AMD EPYC), summing to 4.1 min.", "r²SCAN single point with band energies, 3 runs (132 atoms, cell with vacuum): from 79 s (12 k-points, bands at 16 k-points) to 1.7 min (12 k-points, bands at 20 k-points) on 16 vCPUs (AMD EPYC), summing to 4.5 min.", "r²SCAN single point with band energies, 2 runs (44 atoms, bands at 1 k-point): 17 s (16 k-points) and 18 s (20 k-points) on 4 vCPUs (AMD EPYC).", "HSE06 single point, 4 runs: from 18 s (44 atoms, 16 k-points) to 88 s (88 atoms, 4 k-points, cell with vacuum) on 16 vCPUs, summing to 3.8 min.", "Together these used 13 vCPU-hours.", "These runs were for 3 cuts of its faces together."]}}